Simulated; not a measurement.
{"formula": "Fe5Si2B", "space_group": "I4/mcm", "property": "vacancy", "of": {"defect": "Si vacancy", "ends_as": "Fe on Si's site beside a vacancy of Fe", "charge": 0}, "method": {"name": "r²SCAN supercell, relaxed in a fixed cell", "program": "dft", "known_error": "In 25 pure metals the vacancy's energy was 0.3 eV from the measured one on average and up to 1.1 eV off; no alloy or metallic compound was checked, and of magnetic compounds only two oxides, whose O vacancies were 0.3 and 0.9 eV too high."}, "notes": ["It is in an antiferromagnetic supercell of 96 atoms that repeats every 9.0 Å.", "In the compound the chemical potential of Si is at most its element's, and wherever it is lower, the vacancy costs less by as much.", "The remaining notes are on the crystal's structure and ground state.", "r²SCAN puts the magnetic metals Cr, Fe and Co too low in energy beside many of their compounds, so one that has been made can seem unstable, most of all where that element is among its competing phases.", "r²SCAN can give a metal moments that are too large, or that the real one lacks, and can choose the wrong order."], "structure": {"cell": {"a": 8.72, "c": 4.414}, "sites": [["Fe", "4b", 0, 0.5, 0.25], ["Fe", "16k", 0.0692, 0.2092, 0], ["Si", "8h", 0.1692, 0.6692, 0], ["B", "4a", 0, 0, 0.25]], "relaxed_in": "r²SCAN", "starting_structure": "a calculated one from the Materials Project"}, "values": {"formation_energy_with_its_atom_put_in_its_element_eV": 1.59, "the_same_with_no_atom_moved_eV": 2.6, "element_as": "Si (space group Fd-3m)", "change_of_net_moment_muB": 1.7}, "ground_state": {"method": "r²SCAN", "program": "dft", "energy_above_hull_meV_per_atom": 45, "magnetic_order": "antiferromagnetic"}, "notes_on_the_results": {"notes": ["A magnetic order or a slight distortion makes its Si atoms unlike, and this is the cheapest that was calculated.", "Relaxing moves the nearest atoms: 10 Fe by between 2.02 Å inwards and 0.13 Å outwards. One Fe atom moves into the empty site and leaves its own, so the defect is an antisite beside a vacancy of Fe. The distances that shorten by 0.4 Å or more, to under 3.6 Å, are 2 Fe–Fe from 4.32 to 2.38 Å, 2 Fe–Fe from 2.82 to 2.39 Å, 2 Fe–Fe from 4.21 to 2.83 Å, 1 Fe–Si from 4.22 to 2.75 Å, 1 Fe–Si from 5.25 to 3.39 Å, 3 Fe–Si from 3.91 to 3.47 Å and 4 more, which may include new bonds.", "The vacancy is set against the supercell relaxed without it, which lies 0.08 eV under the undistorted crystal. A learned potential (PET-OMat) gave DFT its first guesses. It also pushed the atoms around this vacancy to look for other minima, and the lowest that it reached in that way led DFT to the form that counts. Such a search can miss a still lower one. Also relaxed: another Si from a pushed guess, 0.26 eV higher (its largest move is Fe's 2.17 Å and its shortest new contact is Fe–Fe at 2.42 Å); Si from its first guess, 0.50 eV higher (its largest move is B's 0.20 Å); another Si from its first guess, 0.57 eV higher (its largest move is Fe's 0.23 Å). That comparison is only on the relaxation's coarser k-points."]}, "run_times": {"this_property": ["The learned potential PET-OMat, relaxations of a supercell with a vacancy (95 atoms, 2 defect positions): 59 s on 16 vCPUs (Intel Xeon).", "r²SCAN relaxation in a fixed cell, 5 runs (16 k-points, spin-polarised): from 2.5 min (95 atoms, 5 steps) to 7.6 min (95 atoms, 8 steps) on 16 vCPUs (AMD EPYC), summing to 26 min.", "r²SCAN single point, 4 runs (spin-polarised): from 13 s (32 atoms, 48 k-points) to 2.5 min (95 atoms, 16 k-points) on 16 vCPUs (AMD EPYC), summing to 5.8 min.", "r²SCAN single point, 2 runs (150 k-points, spin-polarised): 6.9 min (96 atoms) and 7.6 min (95 atoms) on 32 vCPUs (AMD EPYC).", "Together these used 17 vCPU-hours.", "Its runs, timed or not, include those on the perfect crystal, but not any shared ones behind its element's energy."]}}